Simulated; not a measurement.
{"formula": "U2NpO6", "space_group": "P-3m1", "property": "Bader charges", "method": {"name": "r²SCAN+U (U = 1 eV on uranium and 1 eV on Np), with Bader's analysis of the density", "program": "our DFT code", "known_error": "In our tests on over 100 crystals, our DFT code's and VASP's mean charges of an element differed by 0.01 e in the median, and by about 0.3 e at most, in perchlorates, where our DFT code's match a calculation with all the electrons."}, "notes": ["A Bader charge is not an oxidation state: in a salt it's usually smaller, and in an alloy it also counts how the atoms share the space.", "Our own script averages the atoms' charges, and gives any maximum of the density on a bond between two like atoms of a non-metal or metalloid to those atoms.", "The values leave out spin–orbit coupling.", "The remaining notes are on the crystal's structure and ground state.", "The ground state's moments on uranium and neptunium are the spins alone, without the orbital moments that spin–orbit coupling brings. The real moments on uranium and neptunium, and their order, may be quite different, or they may vanish.", "An order of f orbitals can distort a crystal far more here than it really does.", "In our tests on UO₂, CeO₂ and CeF₃, the gap in r²SCAN+U was about 1 to 3 eV too narrow (against the measured gaps in Chen and Kaltsoyannis, J. Phys. Chem. C 126, 11426, 2022; Lukens et al., Chemical Science, 2023; and Itoh et al., Journal of Luminescence, 2009).", "r²SCAN+U can choose the wrong magnetic order, or give one to a crystal that really has none."], "caution": "The crystal's structure or ground state is in some doubt; see the notes after the results.", "values": {"mean_charges_e": {"U": 2.64, "Np": 2.56, "O": -1.31}, "mean_basin_volumes_Å3": {"U": 16.1, "Np": 15.7, "O": 12.4}}, "structure": {"cell": {"a": 3.849, "c": 9.546}, "sites": [["U", "2d", "1/3", "2/3", 0.3319], ["Np", "1a", 0, 0, 0], ["O", "2c", 0, 0, 0.2484], ["O", "2d", "1/3", "2/3", 0.0823], ["O", "2d", "1/3", "2/3", 0.5846]], "relaxed_in": "r²SCAN+U (U = 1 eV on uranium and 1 eV on Np)", "starting_structure": "a calculated one from the Alexandria database"}, "ground_state": {"method": "r²SCAN+U", "program": "our DFT code", "energy_above_hull_meV_per_atom": 11, "magnetic_order": "ferromagnetic", "kind_of_order_is_decided_in_this_method": false}, "notes_on_the_results": {"notes": ["The remaining notes are on the crystal's structure and ground state.", "The magnetic order is undecided, since the lowest states are too close to rank with confidence.", "The gap depends on the order: in r²SCAN+U and on the same k-points, another state, with opposed spins and no net moment, has a gap that is 0.18 eV wider.", "An order of the f orbitals strains the crystal by up to 1.0% and shifts atoms by up to 0.03 Å, which is averaged out in the structure that is given."]}, "run_times": {"this_property": ["Our DFT code, r²SCAN+U single point with Bader charges (9 atoms, 400 k-points, spin-polarised): 2.0 min on 16 vCPUs (Intel Xeon)."]}}